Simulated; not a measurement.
{"formula": "La4W3N10", "space_group": "I4/mmm", "property": "relaxed structure and formation energy", "method": {"name": "r²SCAN", "program": "dft", "known_error": "On compounds other than oxides and halides in our tests, it missed measured formation enthalpies by 0.06 eV per atom and volumes by 1.6% on average. Its competing phases and elements may have used any of our builds. Put on one zero, their energies agreed within 0.13 meV per atom in nine of ten, but about one magnetic run in fifty ended in another state."}, "notes": ["A learned potential took the relaxation's first steps, and DFT finished it. No distortion of lower symmetry was looked for, except any that an order of spins or orbitals brings, so the crystal may be unstable against one.", "The values with spin–orbit coupling rest on a further run, with no atom moved. All the others leave it out.", "The hull is built from a list of measured and predicted phases of these elements, in the same method. Most of those were relaxed by a learned potential and then loosely by DFT, which in a few left the potential's cell as it was.", "In our tests the cohesive energies of 22 transition metals missed by 0.4 eV per atom on average, and a compound carries its elements' errors in proportion.", "The states at the Fermi level are averaged over about 0.1 eV.", "A label such as La1 counts that element's sites, in the structure's order.", "The formation energy is relative to double hcp La, bcc W and N₂ molecules.", "Our list of phases has no other structure of this formula, so none was compared."], "caution": "Some of these results are doubtful; see the notes after them.", "structure": {"cell": {"a": 3.993, "c": 28.668}, "sites": [["La", "4e", 0, 0, 0.298], ["La", "4e", 0, 0, 0.4317], ["W", "2a", 0, 0, 0], ["W", "4e", 0, 0, 0.1414], ["N", "4c", 0, 0.5, 0], ["N", "4e", 0, 0, 0.0696], ["N", "4e", 0, 0, 0.2112], ["N", "8g", 0, 0.5, 0.1395]], "relaxed_in": "r²SCAN", "before_relaxation": {"source": "a calculated one from the Alexandria database", "space_group": "I4/mmm", "cell": {"a": 4.017, "c": 28.746}, "sites": [["La", "4e", 0, 0, 0.298], ["La", "4e", 0, 0, 0.4318], ["W", "2a", 0, 0, 0], ["W", "4e", 0, 0, 0.1418], ["N", "4c", 0, 0.5, 0], ["N", "4e", 0, 0, 0.0699], ["N", "4e", 0, 0, 0.212], ["N", "8g", 0, 0.5, 0.1398]]}}, "values": {"formation_energy_eV_per_atom": -1.235, "energy_above_hull_meV_per_atom": 63, "cohesive_energy_eV_per_atom": 6.38, "band_gap_eV": 0.0, "states_at_fermi_level_per_eV_per_atom": 0.18, "unenhanced_sommerfeld_coefficient_mJ_per_K2_per_mol_of_atoms": 0.43, "density_g_per_cm3": 9.06, "volume_Å3_per_atom": 13.45, "magnetic_order": "none", "formation_energy_with_spin_orbit_eV_per_atom": -1.227, "band_gap_with_spin_orbit_eV": 0.0, "states_at_fermi_level_with_spin_orbit_per_eV_per_atom": 0.18, "dimensions_of_bonding": 3, "is_polar": false, "nearest_neighbours_Å": {"W–N": 2.0, "La–N": 2.49}, "neighbours": {"La1": "9 N (1 at 2.49, 4 at 2.68 and 4 at 2.84 Å), 4 W at 3.31 Å and 9 La (1 at 3.83, 4 at 3.94 and 4 at 3.99 Å)", "La2": "12 N (4 at 2.80, 4 at 2.82 and 4 at 2.85 Å), 8 W (4 at 3.44 and 4 at 3.52 Å) and 6 La (1 at 3.83, 1 at 3.92 and 4 at 3.99 Å) [LaN₁₂ cuboctahedron]", "W1 and W2": "6 N at 2.00 to 2.06 Å and 8 La at 3.31 to 3.52 Å [WN₆ octahedron]", "N1, N2 and N4": "2 W at 2.00 to 2.06 Å (177 to 180° apart) and 4 La at 2.68 to 2.85 Å", "N3": "1 W at 2.00 Å and 5 La (1 at 2.49 and 4 at 2.84 Å)"}, "shortest_distances_of_other_pairs_Å": {"W–W": 3.99}, "lowest_mixture_of_other_formulas": [{"formula": "LaWN3", "space_group": "R3c", "share_of_atoms": 0.588, "formation_energy_eV_per_atom": -1.22, "structure_is_from": "the Materials Project"}, {"formula": "La2WN4", "space_group": "Fddd", "share_of_atoms": 0.412, "formation_energy_eV_per_atom": -1.408, "structure_is_by_analogy": true}], "energy_above_that_mixture_meV_per_atom": 63}, "notes_on_the_results": {"notes": ["Through its 9 N, La1 shares faces with 5 La and 4 W, edges with 4 La, and corners with 8 La and 1 W. Through its 12 N, La2 shares faces with 6 La and 8 W, and corners with 12 La. Through its 6 N, W1 shares faces with 8 La, and corners with 6 W (W–N–W 180°). Through its 6 N, W2 shares faces with 8 La, and corners with 1 La and 5 W (W–N–W 177 to 180°).", "No lower state came from starting with parallel spins.", "It has no gap, as the valence and conduction bands overlap, by at least 0.48 eV.", "With spin–orbit coupling it has no gap, as the valence and conduction bands overlap by at least 0.52 eV. Without it there is none, as they overlap by at least 0.48 eV. The two overlaps come from different k-points, so a change in them needn't all be the coupling's.", "Its bands, in r²SCAN, touch or overlap only slightly, and that functional can close a real gap."]}, "run_times": {"relaxation_and_ground_state": ["The learned potential PET-MAD, first guess at the structure, which DFT may not use (17 atoms): 15 s on 4 vCPUs (AMD EPYC).", "r²SCAN single point, 3 runs (17 atoms): from 12 s (243 k-points, light settings) to 22 s (400 k-points) on 4 vCPUs (AMD EPYC), summing to 48 s.", "r²SCAN single point, 2 runs (17 atoms, 243 k-points, spin-polarised, light settings): 8 s each on 16 vCPUs (AMD EPYC).", "r²SCAN relaxation, 2 runs (17 atoms): 12 s (200 k-points, 7 steps) and 17 s (400 k-points, 5 steps) on 16 vCPUs (AMD EPYC).", "r²SCAN single point with band energies, 2 runs (17 atoms, 200 k-points): 13 s (bands at 119 k-points) and 27 s (bands at 347 k-points) on 16 vCPUs (AMD EPYC).", "r²SCAN single point with band energies (17 atoms, 200 k-points, bands at 21 k-points): 18 s on 4 vCPUs (AMD EPYC).", "r²SCAN single point with density of states (17 atoms, 81 k-points, 648-point k-mesh for the density of states): 12 s on 16 vCPUs (AMD EPYC).", "r²SCAN+SOC single point with density of states (17 atoms, 81 k-points, 648-point k-mesh for the density of states): 30 s on 16 vCPUs (AMD EPYC).", "r²SCAN+SOC single point with band energies (17 atoms, 81 k-points, bands at 10 k-points): 14 s on 16 vCPUs (AMD EPYC).", "Together these used 43 vCPU-minutes."]}}